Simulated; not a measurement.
{"formula": "CsBSe2", "space_group": "C2/c", "property": "band gap", "method": {"name": "HSE06, without phonons or spin–orbit coupling, but for the values that name the coupling", "program": "dft", "known_error": "In our tests on 150 semiconductors to which it gave 1 to 4 eV, HSE06 missed the measured gap by 0.3 eV on average, and was up to about 1 eV too narrow in ionic ones."}, "notes": ["HSE06's band edges were sought on its k-mesh, at points where the ground state's bands lie at or near their edges, and where its own levels pointed to a narrower gap. So a place that symmetry doesn't fix is usually taken from those bands, and is only rough.", "Coordinates of k are in the reciprocal axes of the conventional cell."], "structure": {"cell": {"a": 7.071, "b": 12.513, "c": 5.604, "beta": 113.02}, "sites": [["Cs", "4e", 0, 0.1416, 0.25], ["B", "4e", 0, 0.5006, 0.25], ["Se", "8f", 0.1558, 0.4079, 0.0783]], "relaxed_in": "r²SCAN+rVV10", "starting_structure": "a calculated one from the Open Quantum Materials Database"}, "values": {"band_gap_eV": 3.29, "gap_type": "indirect", "valence_top_at": "near k = (0, 0.56, 0)", "conduction_bottom_at": "near k = (0.3, 0, −0.56)", "least_direct_gap_eV": 3.55, "least_direct_gap_at": "near k = (0.27, 0.04, −0.53)", "band_gap_with_spin_orbit_eV": 3.29}, "ground_state": {"method": "r²SCAN+rVV10", "program": "dft", "energy_above_hull_meV_per_atom": 21, "band_gap_eV": 2.69, "magnetic_order": "none"}, "notes_on_the_results": {"notes": ["Spin–orbit coupling doesn't change the gap in r²SCAN on this structure, and so is taken not to change HSE06's."]}, "run_times": {"this_property": ["HSE06 single point with band energies (8 atoms, 48 k-points, bands at 9 k-points): 18 s on 16 vCPUs (Intel Xeon).", "r²SCAN single point, 2 runs (8 atoms): 11 s (48 k-points) and 32 s (162 k-points) on 4 vCPUs (Intel Xeon).", "r²SCAN single point with band energies, 2 runs (8 atoms, 48 k-points): 24 s (bands at 39 k-points) and 28 s (bands at 99 k-points) on 4 vCPUs (Intel Xeon).", "r²SCAN+SOC single point with band energies (8 atoms, 48 k-points, with a search for the band edges over many further k-points): 15 s on 16 vCPUs (Intel Xeon).", "Together these used 15 vCPU-minutes.", "Of these, the runs added for a study of the band edges with spin–orbit coupling (methods run: r²SCAN, r²SCAN+SOC) used 10 vCPU-minutes.", "A calculation may also rest on runs that weren't added for it."]}}